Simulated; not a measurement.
{"formula": "MgMnP", "space_group": "Pnma", "property": "orbital make-up of the electronic states", "method": {"name": "r²SCAN, with Löwdin's projections of the states", "program": "our DFT code", "known_error": "In our tests on 61 crystals, our DFT code and VASP agreed within 0.05 eV on a centre and 1 point on a share nine times in ten, but another choice of orbitals often changes a share by 10 to 60% of itself, and typically moves a centre by 0.1 eV, or by 0.3 for an early metal's d and 0.7 for a metal's p."}, "notes": ["Our DFT code projects the states on free atoms' orbitals, made orthogonal by Löwdin's method, and our own script averages over energy, so counts and shares are approximate.", "A shell's centre is the mean energy of the middle 80% of its filled states, over all its element's atoms, and its marks are the means around their 10% and 90% points. Its count includes its share of the bonds, so a formally empty shell has one too.", "Energies are from the Fermi level, and states are counted down to −12 eV, or −17 for P 3p. A shell may have gaps between its marks, so its centre is a mean and needn't be a level. Weight in a distant band can pull a mark far out, and the centre too.", "Densities of states are of both spins, and are converged to about 5%, except beside narrow peaks and in dips. Those at the Fermi level are averaged over about 0.1 eV, so beside a steep edge they take in its tail.", "The rest of the states lies in shells that aren't named, such as most elements' outer s, or in no orbital, as between the atoms. Most metals' empty p shells aren't projected on, so their neighbours' counts and shares take in part of that weight.", "The remaining notes are on the crystal's structure and ground state.", "r²SCAN can give a metal moments that are too large, or that the real one lacks, and can choose the wrong order.", "r²SCAN's large moments on Mn made several metals' volumes over 5% too large in our tests."], "values": {"filled_shells": {"Mn 3d": {"electrons_per_atom": 5.8, "centre_eV": -2.87, "lower_mark_eV": -5.1, "upper_mark_eV": -1.0}, "P 3p": {"electrons_per_atom": 4.6, "centre_eV": -4.52, "lower_mark_eV": -6.6, "upper_mark_eV": -1.7}}, "states_at_the_fermi_level_per_eV_per_atom": 0.32, "mean_states_per_eV_per_atom_in_ranges_from_the_fermi_level": {"−1.5 to 0 eV": 0.4, "−0.3 to 0 eV": 0.3, "0 to 0.3 eV": 0.31, "0 to 1.5 eV": 0.46}, "shares_at_the_fermi_level_percent": {"Mn 3d": 60, "P 3p": 12, "the rest": 28}, "states_at_the_fermi_level_per_eV_per_atom_of_its_element": {"Mn 3d": 0.57, "P 3p": 0.11}}, "structure": {"cell": {"a": 6.662, "b": 3.827, "c": 7.203}, "sites": [["Mg", "4c", 0.0291, 0.25, 0.1755], ["Mn", "4c", 0.1306, 0.25, 0.5592], ["P", "4c", 0.2582, 0.25, 0.8751]], "relaxed_in": "r²SCAN", "starting_structure": "a calculated one from the Alexandria database"}, "ground_state": {"method": "r²SCAN", "program": "our DFT code", "energy_above_hull_meV_per_atom": 65, "magnetic_order": "antiferromagnetic"}, "notes_on_the_results": {"notes": ["Within 1.5 eV of the Fermi level the density of states, per eV and atom and averaged over about 0.1 eV, is highest (0.82) at the upper end of that range. Within 1.5 eV of the Fermi level it is lowest (0.17) at −0.40 eV."]}, "run_times": {"this_property": ["Our DFT code, r²SCAN single point with density of states (12 atoms, 270 k-points, 1,530-point k-mesh for the density of states, spin-polarised): 41 s on 16 vCPUs (AMD EPYC)."]}}